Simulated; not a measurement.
{"formula": "Y5TiN6", "space_group": "C2/m", "property": "vacancy", "of": {"defect": "Ti vacancy", "charge": 0}, "method": {"name": "r²SCAN supercell, relaxed in a fixed cell", "program": "dft", "known_error": "In 25 pure metals the vacancy's energy was 0.3 eV from the measured one on average and up to 1.1 eV off; no alloy or metallic compound was checked, and of magnetic compounds only two oxides, whose O vacancies were 0.3 and 0.9 eV too high."}, "notes": ["It is in a supercell of 60 atoms that repeats every 9.6 Å.", "In the compound the chemical potential of Ti is at most its element's, and wherever it is lower, the vacancy costs less by as much."], "structure": {"cell": {"a": 5.856, "b": 10.136, "c": 5.849, "beta": 109.52}, "sites": [["Y", "2a", 0, 0, 0], ["Y", "4g", 0, 0.3352, 0], ["Y", "4h", 0, 0.1668, 0.5], ["Ti", "2d", 0, 0.5, 0.5], ["N", "4i", 0.2657, 0, 0.7388], ["N", "8j", 0.2358, 0.3434, 0.7376]], "relaxed_in": "r²SCAN", "starting_structure": "a guess, made by putting other elements into a known structure and scaling its cell"}, "values": {"formation_energy_with_its_atom_put_in_its_element_eV": 4.42, "the_same_with_no_atom_moved_eV": 9.19, "element_as": "ω-Ti (space group P6/mmm, lower in r²SCAN than its usual form)", "change_of_net_moment_muB": 0.0}, "ground_state": {"method": "r²SCAN", "program": "dft", "energy_above_hull_meV_per_atom": 83, "magnetic_order": "none"}, "notes_on_the_results": {"notes": ["Relaxing moves the nearest atoms: 6 N by 0.25 to 0.37 Å outwards.", "A learned potential (PET-OMat) gave DFT its first guess, and found no other low minimum by pushing the atoms around this vacancy. DFT also started from the undistorted crystal, and that gave the form that counts. Also relaxed: the same site from its first guess, 0.04 eV higher (its largest move is N's 0.36 Å).", "The remaining notes are on the crystal's structure and ground state.", "The ground state's Fermi level lies about 1.1 eV above a gap of about 0.3 eV, with 1 electron between them for every 12 atoms."]}, "run_times": {"this_property": ["The learned potential PET-OMat, relaxations of a supercell with a vacancy (59 atoms, 1 defect position): 32 s on 16 vCPUs (AMD EPYC).", "r²SCAN relaxation in a fixed cell, 3 runs (24 k-points): from 28 s (59 atoms, 6 steps) to 37 s (59 atoms, 7 steps) on 16 vCPUs (Intel Xeon), summing to 99 s.", "r²SCAN single point, 9 runs: from 20 s (59 atoms, 24 k-points) to 2.8 min (60 atoms, 180 k-points) on 16 vCPUs (Intel Xeon), summing to 12 min.", "r²SCAN single point (12 atoms, 120 k-points): 15 s on 4 vCPUs (Intel Xeon).", "Together these used 3.7 vCPU-hours.", "Its runs, timed or not, include those on the perfect crystal, but not any shared ones behind its element's energy."]}}